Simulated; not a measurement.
{"formula": "GdPt2In", "space_group": "P6_3/mmc", "property": "magnetic ground state among collinear orders", "method": {"name": "r²SCAN", "program": "dft", "known_error": "On compounds whose moments are Gd's in our tests, it told rightly whether a magnet has a net moment or is an antiferromagnet in 74 of 88, and gave a net moment to 14 of the 68 antiferromagnets. Its competing phases and elements may have used one too. Put on one zero, their energies agreed within 0.13 meV per atom in nine of ten, but about one magnetic run in fifty ended in another state."}, "notes": ["The moments are spins alone, and a site's is that within a sphere whose radius is about 0.4 of its atom's shortest bond.", "The values with spin–orbit coupling rest on a further run, with no atom moved and the spins started along c. All the others leave it out.", "The polarisation is averaged over about 0.1 eV.", "r²SCAN can choose the wrong magnetic order in a metal."], "caution": "Some of these results are doubtful; see the notes after them.", "structure": {"cell": {"a": 4.564, "c": 9.092}, "sites": [["Gd", "2c", "1/3", "2/3", 0.25], ["Pt", "4f", "1/3", "2/3", 0.5899], ["In", "2a", 0, 0, 0]], "relaxed_in": "r²SCAN", "starting_structure": "a calculated one from the Materials Project"}, "values": {"magnetic_order": "ferromagnetic", "kind_of_order_is_decided_in_this_method": false, "net_moment_μB_per_formula_unit": 7.22, "magnetisation_T": 1.03, "site_moments_μB": {"Gd": 7.07}, "spin_polarisation_at_fermi_level_percent": 12, "with_spin_orbit": {"sizes_of_spin_moments_μB": {"Gd": 7.05}, "net_spin_moment_μB_per_formula_unit": 7.27}, "without_it_on_the_same_k_points": {"sizes_of_spin_moments_μB": {"Gd": 7.08}, "net_spin_moment_μB_per_formula_unit": 7.29}, "list_of_orders": [{"order": "parallel spins", "energy_meV_per_magnetic_atom": 0}, {"order": "spins opposed in none of the Gd–Gd pairs at 4.57 Å and half at 5.25 Å", "energy_meV_per_magnetic_atom": 3.7}, {"order": "spins opposed in 2/3 of the Gd–Gd pairs at 4.57 Å and 2/3 at 5.25 Å", "energy_meV_per_magnetic_atom": 4.7}, {"order": "spins opposed in 2/3 of the Gd–Gd pairs at 4.57 Å and half at 5.25 Å", "energy_meV_per_magnetic_atom": 5.2}]}, "measured": ["The measured magnetic order is ferromagnetic, by magnetic susceptibility, on an annealed arc-melted sample, at low temperature (Heying et al., Zeitschrift für Naturforschung B, 2009).", "A real order can be non-collinear, or repeat over a longer distance than any of the few arrangements that are calculated."], "ground_state": {"method": "r²SCAN", "program": "dft", "energy_above_hull_meV_per_atom": 0}, "notes_on_the_results": {"notes": ["By their coarse meshes of k-points, the list's energies can be several meV off.", "The magnetic order is undecided, since the lowest states are too close to rank with confidence. One of them has opposed spins and no net moment, and the values are for another.", "This is the lowest state found from six collinear starts. The list's distances and energies, per Gd, are from rougher runs with fewer k-points, on the structure relaxed from parallel spins. With the full k-points, and relaxed only where that promised a gain, the best other state lies 2.9 meV per Gd higher. The list leaves out further states, from +6.8 up."]}}